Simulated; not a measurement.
{"formula": "YCu11Al", "space_group": "C2/m", "property": "orbital make-up of the electronic states", "method": {"name": "r²SCAN, with Löwdin's projections of the states", "program": "our DFT code", "known_error": "In our tests on 61 crystals, our DFT code and VASP agreed within 0.05 eV on a centre and 1 point on a share nine times in ten, but another choice of orbitals often changes a share by 10 to 60% of itself, and typically moves a centre by 0.1 eV, or by 0.3 for an early metal's d and 0.7 for a metal's p."}, "notes": ["Our DFT code projects the states on free atoms' orbitals, made orthogonal by Löwdin's method, and our own script averages over energy, so counts and shares are approximate.", "A shell's centre is the mean energy of the middle 80% of its filled states, over all its element's atoms, and its marks are the means around their 10% and 90% points. Its count includes its share of the bonds, so a formally empty shell has one too.", "Energies are from the Fermi level, and states are counted down to −12 eV, or −17 for Y 4d and Al 3p. A shell may have gaps between its marks, so its centre is a mean and needn't be a level. Weight in a distant band can pull a mark far out, and the centre too.", "Densities of states are of both spins, and are converged to about 5%, except beside narrow peaks and in dips. Those at the Fermi level are averaged over about 0.1 eV, so beside a steep edge they take in its tail.", "The d shell of Y is wide enough to take in part of the neighbours' states, so its weight in the filled states and at the Fermi level can be too high."], "caution": "Some of these results are doubtful; see the notes after them.", "structure": {"cell": {"a": 4.792, "b": 11.793, "c": 6.49, "beta": 111.46}, "sites": [["Y", "2a", 0, 0, 0], ["Cu", "2c", 0, 0, 0.5], ["Cu", "4e", 0.25, 0.25, 0], ["Cu", "8j", 0.1097, 0.3879, 0.2218], ["Cu", "8j", 0.1722, 0.1793, 0.3526], ["Al", "2d", 0, 0.5, 0.5]], "relaxed_in": "r²SCAN", "starting_structure": "a calculated one from the Alexandria database"}, "values": {"filled_shells": {"Y 4d": {"electrons_per_atom": 2.2, "centre_eV": -2.9, "lower_mark_eV": -6.0, "upper_mark_eV": -0.3}, "Cu 3d": {"electrons_per_atom": 9.8, "centre_eV": -3.19, "lower_mark_eV": -4.6, "upper_mark_eV": -2.0}, "Al 3p": {"electrons_per_atom": 2.9, "centre_eV": -3.75, "lower_mark_eV": -6.8, "upper_mark_eV": -0.5}}, "states_at_the_fermi_level_per_eV_per_atom": 0.36, "mean_states_per_eV_per_atom_in_ranges_from_the_fermi_level": {"−1.5 to 0 eV": 0.38, "−0.3 to 0 eV": 0.35, "0 to 0.3 eV": 0.35, "0 to 1.5 eV": 0.38}, "shares_at_the_fermi_level_percent": {"Cu 3d": 25, "Y 4d": 16, "Al 3p": 12, "the rest": 47}, "states_at_the_fermi_level_per_eV_per_atom_of_its_element": {"Y 4d": 0.74, "Cu 3d": 0.1, "Al 3p": 0.57}}, "ground_state": {"method": "r²SCAN", "program": "our DFT code", "energy_above_hull_meV_per_atom": 20, "magnetic_order": "none"}, "notes_on_the_results": {"notes": ["Within 1.5 eV of the Fermi level the density of states, per eV and atom and averaged over about 0.1 eV, is highest (0.45) at −1.30 eV. Within 1.5 eV of the Fermi level it is lowest (0.28) at the upper end of that range.", "The rest of the states lies in shells that aren't named, such as most elements' outer s, or in no orbital, as between the atoms. At the Fermi level it is so large that the named shells are a poor description. Most metals' empty p shells aren't projected on, so their neighbours' counts and shares take in part of that weight."]}, "run_times": {"this_property": ["Our DFT code, r²SCAN single point with density of states (13 atoms, 486 k-points, 2,816-point k-mesh for the density of states): 91 s on 16 vCPUs (AMD EPYC)."]}}